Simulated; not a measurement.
{"formula": "Mg5Ga5Sn", "space_group": "P-6m2", "property": "relaxed structure and formation energy", "method": {"name": "r²SCAN", "program": "dft", "known_error": "On alloys and other crystals with few anions or none in our tests, it missed measured formation enthalpies by 0.05 eV per atom and volumes by 1.5% on average. Its competing phases and elements may have used any of our builds. Put on one zero, their energies agreed within 0.13 meV per atom in nine of ten, but about one magnetic run in fifty ended in another state."}, "notes": ["A learned potential took the relaxation's first steps, and DFT finished it. No distortion of lower symmetry was looked for, except any that an order of spins or orbitals brings, so the crystal may be unstable against one.", "The values with spin–orbit coupling rest on a further run, with no atom moved. All the others leave it out.", "The hull is built from a list of measured and predicted phases of these elements, in the same method. Most of those were relaxed by a learned potential and then loosely by DFT, which in a few left the potential's cell as it was.", "The states at the Fermi level are averaged over about 0.1 eV.", "A label such as Mg1 counts that element's sites, in the structure's order.", "The formation energy is relative to hcp Mg, α-Ga and grey Sn.", "Our list of phases has no other structure of this formula, so none was compared.", "r²SCAN puts grey tin, the reference for Sn, about 0.1 eV per atom too far below white tin, the metal (against the real difference in Mehl et al., arXiv:2010.07168). So a metal's formation energy can be about 0.1 eV too high for each Sn atom, as our fit to measured intermetallics also finds, with a wide scatter. That changes its energy above the hull only where elemental Sn is a competing phase."], "values": {"formation_energy_eV_per_atom": -0.048, "energy_above_hull_meV_per_atom": 136, "cohesive_energy_eV_per_atom": 2.41, "band_gap_eV": 0.0, "states_at_fermi_level_per_eV_per_atom": 0.29, "unenhanced_sommerfeld_coefficient_mJ_per_K2_per_mol_of_atoms": 0.69, "density_g_per_cm3": 4.39, "volume_Å3_per_atom": 20.24, "magnetic_order": "none", "formation_energy_with_spin_orbit_eV_per_atom": -0.048, "band_gap_with_spin_orbit_eV": 0.0, "states_at_fermi_level_with_spin_orbit_per_eV_per_atom": 0.29, "dimensions_of_bonding": 3, "is_polar": false, "nearest_neighbours_Å": {"Ga–Ga": 2.51, "Mg–Ga": 2.64, "Mg–Sn": 2.98}, "neighbours": {"Mg1": "2 Ga at 2.64 Å (180° apart), 3 Sn at 2.98 Å and 6 Mg at 3.41 Å", "Mg2": "9 Ga (3 at 3.02 and 6 at 3.08 Å), 1 Sn at 3.14 Å and 4 Mg (3 at 3.33 and 1 at 3.36 Å)", "Mg3": "6 Ga (3 at 3.14 and 3 at 3.48 Å), 7 Mg (1 at 3.31, 3 at 3.33 and 3 at 3.41 Å) and 3 Sn at 3.41 Å", "Ga1": "7 Mg (1 at 2.64, 3 at 3.02 and 3 at 3.14 Å) and 3 Ga at 2.66 Å", "Ga2": "6 Ga (2 at 2.51, 2 at 2.65 and 2 at 2.66 Å) and 6 Mg (4 at 3.08 and 2 at 3.48 Å) [distorted icosahedron]", "Sn": "11 Mg (3 at 2.98, 2 at 3.14 and 6 at 3.41 Å)"}, "shortest_distances_of_other_pairs_Å": {"Ga–Sn": 3.99}, "lowest_mixture_of_other_formulas": [{"formula": "MgGa2", "space_group": "P6_3/mmc", "share_of_atoms": 0.545, "formation_energy_eV_per_atom": -0.149, "structure_is_from": "the Materials Project"}, {"formula": "Mg2Sn", "space_group": "Fm-3m", "share_of_atoms": 0.273, "formation_energy_eV_per_atom": -0.26, "structure_is_from": "the Materials Project"}, {"formula": "MgGa", "space_group": "Cmcm", "share_of_atoms": 0.182, "formation_energy_eV_per_atom": -0.173, "structure_is_by_analogy": true}], "energy_above_that_mixture_meV_per_atom": 136}, "structure": {"cell": {"a": 5.163, "c": 9.644}, "sites": [["Mg", "1a", 0, 0, 0], ["Mg", "2h", "1/3", "2/3", 0.3256], ["Mg", "2i", "2/3", "1/3", 0.1715], ["Ga", "2g", 0, 0, 0.2743], ["Ga", "3k", 0.829, 0.171, 0.5], ["Sn", "1c", "1/3", "2/3", 0]], "relaxed_in": "r²SCAN", "before_relaxation": {"source": "a guess, made by putting other elements into another crystal's structure, and relaxing or resizing it with learned potentials", "space_group": "P-6m2", "cell": {"a": 5.181, "c": 9.564}, "sites": [["Mg", "1a", 0, 0, 0], ["Mg", "2h", "1/3", "2/3", 0.3253], ["Mg", "2i", "2/3", "1/3", 0.1691], ["Ga", "2g", 0, 0, 0.2767], ["Ga", "3k", 0.8281, 0.1719, 0.5], ["Sn", "1c", "1/3", "2/3", 0]]}}, "notes_on_the_results": {"notes": ["The relaxed crystal is itself among the listed phases, one built by analogy with a form of Ba₅Ga₅Sn.", "No moments survive from a start with parallel spins."]}, "run_times": {"relaxation_and_ground_state": ["The learned potential PET-MAD, first guess at the structure, which DFT may not use (11 atoms): 14 s on 4 vCPUs (AMD EPYC).", "r²SCAN single point, 3 runs (11 atoms): from 13 s (196 k-points, light settings) to 35 s (75 k-points, spin-polarised) on 4 vCPUs (Intel Xeon), summing to 72 s.", "r²SCAN relaxation, 2 runs (11 atoms): 9 s (196 k-points, 7 steps) and 10 s (600 k-points, 5 steps) on 16 vCPUs (AMD EPYC).", "r²SCAN single point with band energies (11 atoms, 256 k-points, bands at 108 k-points): 8 s on 16 vCPUs (AMD EPYC).", "r²SCAN single point with density of states (11 atoms, 108 k-points, 864-point k-mesh for the density of states): 38 s on 4 vCPUs (Intel Xeon).", "r²SCAN+SOC single point with density of states (11 atoms, 108 k-points, 864-point k-mesh for the density of states): 13 s on 16 vCPUs (AMD EPYC).", "Together these used 19 vCPU-minutes."]}}